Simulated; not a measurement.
{"formula": "Li3Ni2TiO6", "space_group": "C2/m", "property": "band gap", "method": {"name": "HSE06, without phonons or spin–orbit coupling", "program": "dft", "known_error": "In our tests HSE06 left no gap in two magnets that are measured to have one of about 1 eV or more."}, "notes": ["The calculation keeps the crystal's symmetry, so it could miss a gap that needs orbitals or charges to order, or atoms to pair.", "The remaining notes are on the crystal's structure and ground state.", "r²SCAN+U can choose the wrong magnetic order, or give one to a crystal that really has none."], "caution": "The crystal's structure or ground state is in some doubt; see the notes after the results.", "values": {"band_gap_eV": 0.0, "sizes_of_the_largest_moments_within_atomic_spheres_μB": {"Ni": 1.45, "O": 0.18}}, "structure": {"cell": {"a": 12.843, "b": 2.898, "c": 5.831, "beta": 103.08}, "sites": [["Li", "2a", 0, 0, 0], ["Li", "4i", 0.3268, 0, 0.6714], ["Ni", "4i", 0.3312, 0, 0.1606], ["Ti", "2c", 0, 0, 0.5], ["O", "4i", 0.1576, 0, 0.5933], ["O", "4i", 0.1676, 0, 0.0672], ["O", "4i", 0.4968, 0, 0.7258]], "relaxed_in": "r²SCAN+U (U = 2.4 eV on Ni and 1.4 eV on Ti)", "starting_structure": "a calculated one from the Materials Project"}, "ground_state": {"method": "r²SCAN+U", "program": "dft", "energy_above_hull_meV_per_atom": 51, "band_gap_eV": 0.0, "magnetic_order": "antiferromagnetic"}, "notes_on_the_results": {"notes": ["The remaining notes are on the crystal's structure and ground state.", "The ground state's Fermi level lies about 0.6 eV below a gap of about 1.2 eV, with 2 holes between them for every 24 atoms.", "The crystal comes out as a metal with its U, which suits insulators: a U favours moments, and an order of charges or orbitals that would open a gap can be missed."]}, "run_times": {"this_property": ["HSE06 single point with band energies, 2 runs (24 atoms, 90 k-points, bands at 10 k-points, spin-polarised): 1.9 to 2.3 min each on 16 vCPUs (Intel Xeon).", "PBEsol+U single point, 2 runs (24 atoms, 15 k-points, spin-polarised): 7 to 10 s each on 4 vCPUs (Intel Xeon).", "PBEsol+U search for the lowest filling of the orbitals (24 atoms, 15 k-points, spin-polarised, light settings): 63 s on 4 vCPUs (Intel Xeon).", "Together these used 73 vCPU-minutes."]}}